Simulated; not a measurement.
{"formula": "Tl2Mn(H2P2O7)2·2H2O", "space_group": "P-1", "property": "electronic permittivity and Born charges", "method": {"name": "HSE06 perturbation theory, with the ions held, on the structure from r²SCAN+U (U = 1.7 eV on Mn), in its magnetic order", "program": "dft", "known_error": "In our tests of HSE06 on 15 magnetic insulators, beside four in which it gave no value or didn't finish, the electronic permittivity was typically 6% from the measured one, and no crystal's mean error was much over 10%, except in two compounds of Eu, whose values were 20 and 51% too high, but no tested crystal was molecular or hydrogen-bonded."}, "notes": ["The indices and the reflectance, at normal incidence, hold well below the gap and above the vibrations, and the polarisability is by Clausius and Mossotti's relation. A single permittivity is a mean over directions, and the single index and the reflectance follow from the mean electronic permittivity. The principal indices are listed lowest first, and the birefringence is their spread.", "Tensors have x along a and y in the plane of a and b, and a Born tensor is that of the atom at its site's listed position, with a row for each direction of the field. An element's sites are numbered in the structure's order.", "The structure's stability wasn't tested in HSE06.", "The values leave out spin–orbit coupling.", "The remaining notes are on the crystal's structure and ground state.", "In our tests on oxides of divalent Mn or Ni, the gap in r²SCAN with a U was mostly too narrow, by up to 1.8 eV.", "With spin–orbit coupling a gap in r²SCAN+U is usually too narrow, so it needn't be nearer the real one than the gap without.", "r²SCAN+U can choose the wrong magnetic order, or give one to a crystal that really has none."], "caution": "The crystal's structure or ground state is in some doubt; see the notes after the results.", "structure": {"cell": {"a": 6.931, "b": 7.542, "c": 7.749, "alpha": 80.22, "beta": 72.51, "gamma": 84.37}, "sites": [["Tl", "2i", 0.3914, 0.7667, 0.2017], ["Mn", "1a", 0, 0, 0], ["H", "2i", 0.1104, 0.3254, 0.7804], ["H", "2i", 0.1249, 0.1936, 0.6383], ["H", "2i", 0.2376, 0.4542, 0.034], ["H", "2i", 0.4433, 0.2376, 0.4175], ["P", "2i", 0.1697, 0.2292, 0.2579], ["P", "2i", 0.2489, 0.6884, 0.7466], ["O", "2i", 0.0527, 0.2183, 0.7626], ["O", "2i", 0.0695, 0.7377, 0.6504], ["O", "2i", 0.2016, 0.1063, 0.1163], ["O", "2i", 0.2256, 0.4958, 0.8409], ["O", "2i", 0.2538, 0.1624, 0.4156], ["O", "2i", 0.2465, 0.8245, 0.8682], ["O", "2i", 0.2539, 0.4181, 0.1631], ["O", "2i", 0.4344, 0.7036, 0.5722]], "relaxed_in": "r²SCAN+U (U = 1.7 eV on Mn)", "starting_structure": "a calculated one from the Materials Project"}, "values": {"electronic_permittivity": 2.55, "refractive_index": 1.6, "principal_refractive_indices": [1.576, 1.597, 1.616], "birefringence": 0.039, "reflectance_below_the_gap": 0.053, "electronic_polarisability_Å3_per_formula_unit": 30.9, "electronic_permittivity_tensor": [[2.58, -0.01, 0.05], [-0.01, 2.53, 0.03], [0.05, 0.03, 2.53]], "born_charges_e": [{"site": "Tl", "mean": 1.66, "tensor": [[1.71, -0.21, 0.16], [-0.22, 1.69, -0.02], [0.18, -0.04, 1.58]]}, {"site": "Mn", "mean": 2.36, "tensor": [[2.32, 0, 0.22], [-0.07, 2.58, 0.22], [0.18, 0.13, 2.19]]}, {"site": "H1", "mean": 0.61, "tensor": [[0.6, 0.36, 0.14], [0.37, 0.92, 0.2], [0.1, 0.13, 0.3]]}, {"site": "H2", "mean": 0.66, "tensor": [[0.34, -0.04, -0.04], [-0.05, 0.35, 0.2], [-0.13, 0.32, 1.28]]}, {"site": "H3", "mean": 0.82, "tensor": [[0.44, -0.09, 0.32], [-0.23, 0.45, -0.57], [0.41, -0.17, 1.58]]}, {"site": "H4", "mean": 0.92, "tensor": [[1.96, 0.69, 0.06], [0.41, 0.48, 0.03], [0.05, 0, 0.32]]}, {"site": "P1", "mean": 3.46, "tensor": [[3.68, -0.19, -0.12], [0.05, 3.43, 0.28], [0.22, -0.18, 3.27]]}, {"site": "P2", "mean": 3.49, "tensor": [[3.5, -0.22, 0.1], [0.01, 3.64, -0.21], [-0.28, 0.09, 3.34]]}, {"site": "O1", "mean": -1.22, "tensor": [[-1.15, -0.14, -0.09], [-0.12, -1.17, -0.04], [0.02, -0.08, -1.34]]}, {"site": "O2", "mean": -1.76, "tensor": [[-3.02, 0.51, -0.03], [0.45, -1.04, -0.03], [-0.05, -0.03, -1.22]]}, {"site": "O3", "mean": -1.7, "tensor": [[-1.48, -0.01, -0.09], [-0.13, -2.11, -0.56], [-0.21, -0.37, -1.49]]}, {"site": "O4", "mean": -1.71, "tensor": [[-1.28, 0.14, -0.23], [-0.01, -2.22, 0.57], [-0.12, 0.38, -1.62]]}, {"site": "O5", "mean": -1.67, "tensor": [[-2.01, -0.14, -0.52], [-0.08, -1.08, -0.05], [-0.42, 0, -1.94]]}, {"site": "O6", "mean": -1.61, "tensor": [[-1.33, -0.02, -0.2], [0.02, -1.87, -0.58], [-0.14, -0.65, -1.63]]}, {"site": "O7", "mean": -1.54, "tensor": [[-1.07, -0.31, 0.01], [-0.24, -1.86, 0.65], [-0.09, 0.53, -1.67]]}, {"site": "O8", "mean": -1.59, "tensor": [[-2.04, -0.31, 0.42], [-0.2, -0.89, 0.01], [0.37, -0.01, -1.84]]}]}, "ground_state": {"method": "r²SCAN+U", "program": "dft", "energy_above_hull_meV_per_atom": 0, "magnetic_order": "ferromagnetic", "kind_of_order_is_decided_in_this_method": false}, "notes_on_the_results": {"notes": ["The remaining notes are on the crystal's structure and ground state.", "The magnetic order is undecided, since the lowest states are too close to rank with confidence."]}, "run_times": {"this_property": ["HSE06 single point (31 atoms, 8 k-points, spin-polarised): 19 s on 16 vCPUs (AMD EPYC).", "HSE06 DFPT permittivity and Born charges with their ground state (31 atoms, 8 k-points, further k-points of its own for the field's response, spin-polarised): 3.7 min on 32 vCPUs (AMD EPYC).", "Together these used 2.0 vCPU-hours."]}}